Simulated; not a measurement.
{"formula": "Ca3LaGa4", "space_group": "P4/mmm", "property": "orbital make-up of the electronic states", "method": {"name": "r²SCAN, with Löwdin's projections of the states", "program": "our DFT code", "known_error": "In our tests on 61 crystals, our DFT code and VASP agreed within 0.05 eV on a centre and 1 point on a share nine times in ten, but another choice of orbitals often changes a share by 10 to 60% of itself, and typically moves a centre by 0.1 eV, or by 0.3 for an early metal's d and 0.7 for a metal's p."}, "notes": ["Our DFT code projects the states on free atoms' orbitals, made orthogonal by Löwdin's method, and our own script averages over energy, so counts and shares are approximate.", "A shell's centre is the mean energy of the middle 80% of its filled states, over all its element's atoms, and its marks are the means around their 10% and 90% points. Its count includes its share of the bonds, so a formally empty shell has one too.", "Energies are from the Fermi level, and states are counted down to −12 eV, or −17 for La 5d, Ga 4s and Ga 4p. A shell may have gaps between its marks, so its centre is a mean and needn't be a level. Weight in a distant band can pull a mark far out, and the centre too.", "Densities of states are of both spins, and are converged to about 5%, except beside narrow peaks and in dips. Those at the Fermi level are averaged over about 0.1 eV, so beside a steep edge they take in its tail.", "The rest of the states lies in shells that aren't named, such as most elements' outer s, or in no orbital, as between the atoms. Most metals' empty p shells aren't projected on, so their neighbours' counts and shares take in part of that weight.", "The empty d shell of Ca is projected on for the shares, and not for the counts.", "The d shells of Ca and La are wide enough to take in part of the neighbours' states, so their weight in the filled states and at the Fermi level can be too high.", "The f shell of La is empty in the free atom, so its count is mixed in from other states, and its weight in the filled states and at the Fermi level depends much on the projection."], "structure": {"cell": {"a": 5.194, "c": 7.423}, "sites": [["Ca", "1a", 0, 0, 0], ["Ca", "1b", 0, 0, 0.5], ["Ca", "1c", 0.5, 0.5, 0], ["La", "1d", 0.5, 0.5, 0.5], ["Ga", "4i", 0, 0.5, 0.2405]], "relaxed_in": "r²SCAN", "starting_structure": "a calculated one from the Alexandria database"}, "values": {"filled_shells": {"La 5d": {"electrons_per_atom": 2.4, "centre_eV": -2.27, "lower_mark_eV": -6.0, "upper_mark_eV": -0.5}, "La 4f": {"electrons_per_atom": 0.2, "centre_eV": -0.97, "lower_mark_eV": -3.6, "upper_mark_eV": -0.1}, "Ga 4s": {"electrons_per_atom": 1.5, "centre_eV": -5.95, "lower_mark_eV": -7.1, "upper_mark_eV": -3.5}, "Ga 4p": {"electrons_per_atom": 2.5, "centre_eV": -1.54, "lower_mark_eV": -4.0, "upper_mark_eV": -0.4}}, "states_at_the_fermi_level_per_eV_per_atom": 0.57, "mean_states_per_eV_per_atom_in_ranges_from_the_fermi_level": {"−1.5 to 0 eV": 0.57, "−0.3 to 0 eV": 0.48, "0 to 0.3 eV": 0.56, "0 to 1.5 eV": 0.56}, "shares_at_the_fermi_level_percent": {"Ga 4p": 49, "Ca 3d": 25, "La 5d": 14, "Ga 4s": 4, "La 4f": 4, "the rest": 4}, "states_at_the_fermi_level_per_eV_per_atom_of_its_element": {"Ca 3d": 0.38, "La 5d": 0.63, "La 4f": 0.18, "Ga 4s": 0.05, "Ga 4p": 0.56}}, "ground_state": {"method": "r²SCAN", "program": "our DFT code", "energy_above_hull_meV_per_atom": 79, "magnetic_order": "none"}, "notes_on_the_results": {"notes": ["Within 1.5 eV of the Fermi level the density of states, per eV and atom and averaged over about 0.1 eV, is highest (1.10) at the upper end of that range. Within 1.5 eV of the Fermi level it is lowest (0.35) at −0.45 eV."]}, "run_times": {"this_property": ["Our DFT code, r²SCAN single point with density of states, 2 runs (8 atoms, 245 k-points, 1,521-point k-mesh for the density of states): 13 to 14 s each on 16 vCPUs (AMD EPYC).", "Of these, the runs added for the analysis of the shells (methods run: r²SCAN) used 3.5 vCPU-minutes.", "Of these, the runs added for the analysis of the Fermi level (methods run: r²SCAN) used 3.7 vCPU-minutes.", "A calculation may also rest on runs that weren't added for it."]}}